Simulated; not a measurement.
{"fragment": "NH2NH", "formula": "H3N2", "covered_by": "(Cp)*, 2 in the cell, or 1.3 a nm²", "abbreviations": {"Cp": "cyclopentadienyl, C5H5"}, "face": "Ru(0001)", "about": "Part of a network of reactions for the thermal atomic layer deposition of Ru on itself. The slab was cut from the crystal at rev-vdW-DF2's lattice (a = 2.711, c = 4.276 Å), and is 6.4 Å thick, with its lowest 50% of atoms held. In rev-vdW-DF2's tests of this slab with Cl, CO and an adatom, a finer k-mesh than the energies' moved an energy of adsorption by up to 0.01 eV (0.5%), a wider cell (where the site was the same) by 0.01 eV (0.6%), and more held layers by 0.07 eV (3.3%), where the percentages are of those energies' mean size.", "method": "Plane-wave PAW DFT in our DFT code. rev-vdW-DF2 made the structures and vibrations, from starts that learned potentials proposed, and r²SCAN+rVV10, optB88-vdW and RPBE are single points on those structures. optB88-vdW is close kin to rev-vdW-DF2, so their agreement shows little. RPBE has no dispersion, so it binds large fragments too weakly, to the slab and to each other. A star marks what is adsorbed. Energies are electronic, with no zero-point energy unless they say so. PET-MAD ran with D3 dispersion. The slab is Ru100, with its lowest 50 atoms held, in a cell of 1.59 nm² by 22.5 Å, with a dipole correction. Its k-mesh is 2×2 shifted for structures and 3×3 shifted for energies, which are extrapolated from a Gaussian smearing of 0.2 eV. Each energy had a search for lower electronic states. rev-vdW-DF2's also tested for a magnet, and the other methods have spin only where it found one. In a bond or a structure the slab's atoms are marked (s) and the layer's (l), and z is from the slab's highest atom under the layer alone. Atoms count as bonded within 1.22 times the sum of their covalent radii plus 0.1 Å, and hollows of different stacking aren't told apart. Wavenumbers are with the slab held still, so by the reduced mass the stretch of a bond to one of its atoms is too low, by up to about half where that atom is much the lighter. The layer is held still too, so the stretch of a heavy atom's bond to one of its light atoms can be several times too low. The layer's copies are spectators, and whatever the equation names is added to them. Every structure has that same count, which stay whole on the slab but are arranged anew, and its energy is taken against the layer alone, as its own search arranged it, which needn't be the lowest way. What is added can squeeze the spectators into the rest of a small cell, which can cost more than on a wide face at this coverage. Only a metal atom that is added, bare or in a complex, may bond to spectators, and not if one of its ligands is their like. Any other bond to one counts as another species, and so as another step. Whether such a layer would form, or last at a process's temperature, isn't tested here.", "the_layer_alone_in_rev-vdW-DF2": {"copies_by_their_bonds": {"C to 1 Ru (×5)": 2}}, "known_errors": ["Against 9 binding energies of H, O and small molecules on Ru, Rh and Ir, derived from measurements, the mean absolute error was 0.33 eV (29% of the mean size) in rev-vdW-DF2, 0.49 (43%) in r²SCAN+rVV10, 0.33 (29%) in optB88-vdW and 0.29 (25%) in RPBE. In rev-vdW-DF2, all of them were too strong. RPBE's error is mostly that of NH₃ and two alkanes, which it binds too weakly or not at all. In rev-vdW-DF2, 7 differences between them of over 0.2 eV (0.61 on average) were 25% off, and 100% had the right sign. So rev-vdW-DF2 missed our pass mark (0.2 eV and 25%, with differences under 50% off and 85% right in sign). Trends between faces are barely tested. No measured case had a halogen, a precursor or a large ligand, or was on Mo or a compound.", "That check is of clean faces. Among spectators only two values were checked, water's binding among O on Ru and CO's barrier to burning among O on Rh (with 0.44 of a layer, against the measured 0.5), and the mean absolute error was 0.18 eV (20% of the mean size) in rev-vdW-DF2, 0.33 (37%) in r²SCAN+rVV10, 0.18 (21%) in optB88-vdW and 0.27 (30%) in RPBE. These are too few for a pass.", "A lower arrangement may exist. A fragment that is no step's reactant has seldom had such a start.", "Of 161 random states and tops on covered faces, a search twice as long from another seed found one lower by over 0.1 eV for 29 (18%), by 1.12 eV at most, and only a higher one for 25. It found one for 1 of the 2 that had none.", "In 14 random cases with no spin in the narrower cells, VASP's r²SCAN+rVV10 gave the saddles' heights over their two ends within 0.008 eV of this program's on average (1.0% of their mean size), and 0.04 eV at worst."], "search": "The learned potential PET-MAD relaxed 73 starts, and then 32 changes to the lowest. Some were set aside, as it bonded to a spectator (4 starts). Another learned potential relaxed the lowest again. DFT relaxed 4 of the proposed structures.", "reaction": "2 NH3(g) → NH2NH* + 1.5 H2(g)", "its_energy_eV": {"covered": {"rev-vdW-DF2": 0.28, "r²SCAN+rVV10": 0.31, "optB88-vdW": 0.3, "RPBE": 1.35, "range": "1.07 eV, 191% of their mean size (0.03 eV without RPBE)", "signs": "agree"}, "clean": {"rev-vdW-DF2": 0.04, "r²SCAN+rVV10": 0.05, "optB88-vdW": 0.08, "RPBE": 1.09}}, "rise_from_the_clean_face_eV": {"rev-vdW-DF2": 0.24, "r²SCAN+rVV10": 0.25, "optB88-vdW": 0.22, "RPBE": 0.26, "range": "0.04 eV, 16% of their mean size (0.03 eV without RPBE)", "signs": "agree"}, "in_rev-vdW-DF2": {"bonded": "N to 2 Ru; N to 1 Ru", "bonded_on_the_clean_face": "N to 2 Ru; N to 1 Ru", "bonds_to_the_slab_Å": {"N1–Ru(s)": [2.12, 2.12], "N3–Ru(s)": [2.18]}, "own_bonds_Å": {"N1–H2": 1.03, "N1–N3": 1.45, "N3–H4": 1.03, "N3–H5": 1.03}, "bader_charge_e": -0.31, "bader_charges_e": {"N1": -0.71, "H2": 0.35, "N3": -0.68, "H4": 0.36, "H5": 0.37}, "work_function_eV": {"the_layer_alone": 4.33, "with_it": 3.85}, "wavenumbers_cm-1": "187 224 330 378 473 591 684 872 1015 1181 1281 1542 3250 3300 3348", "to_the_nearest_spectators_Å": ["H2–H(l) 3.01", "N1–H(l) 3.51"], "structure_Å": "N1 0.00 0.00 1.60; H2 0.53 0.30 2.42; N3 -1.22 -0.69 1.98; H4 -1.03 -1.54 2.51; H5 -1.86 -0.07 2.50; Ru(s) 0.87 -1.01 -0.06; Ru(s) -0.46 1.26 -0.05; Ru(s) -1.88 -1.06 -0.07; H(l) 1.78 3.04 2.54; H(l) 1.88 -2.80 2.55"}, "notes": ["Some of the clean face's values are from a cell of another width."], "run_times": ["a search for a fragment's layers with the learned potential PET-MAD (180 atoms): 3,117 s on 16 vCPUs (AMD EPYC).", "anneals by molecular dynamics, and relaxations with a learned potential, and not DFT (120 atoms): 111 s on one shared H100.", "relaxations with a learned potential, and not DFT, 2 runs (120 to 125 atoms): 1 to 2 s each on one shared H100.", "rev-vdW-DF2 relaxation of a slab in our DFT code, 8 runs (120 to 125 atoms): 376 to 1,542 s each on 16 vCPUs (AMD EPYC, Intel Xeon).", "rev-vdW-DF2 single point on a slab in our DFT code, with a search for lower electronic states, 4 runs (120 to 125 atoms): 217 to 964 s each on 16 vCPUs (AMD EPYC).", "a search for a fragment's poses with the learned potential PET-MAD (105 atoms): 155 s on 16 vCPUs (AMD EPYC).", "a search for a fragment's poses among spectators with the learned potential PET-MAD (125 atoms): 371 s on 16 vCPUs (Intel Xeon).", "r²SCAN+rVV10 single point on a slab in our DFT code, with a search for lower electronic states, 2 runs (120 to 125 atoms): 756 to 1,051 s each on 16 vCPUs (Intel Xeon).", "optB88-vdW single point on a slab in our DFT code, with a search for lower electronic states, 2 runs (120 to 125 atoms): 185 to 198 s each on 16 vCPUs (AMD EPYC, Intel Xeon).", "RPBE single point on a slab in our DFT code, with a search for lower electronic states, 2 runs (120 to 125 atoms): 87 to 351 s each on 16 vCPUs (AMD EPYC, Intel Xeon).", "rev-vdW-DF2 force constants of an adsorbate by finite differences in our DFT code (125 atoms): 1,289 s on 16 vCPUs (AMD EPYC)."]}